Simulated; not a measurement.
{"formula": "AgPdF6", "space_group": "P-1", "property": "Bader charges", "method": {"name": "r²SCAN, with Bader's analysis of the density", "program": "our DFT code", "known_error": "In our tests on over 100 crystals, our DFT code's and VASP's mean charges of an element differed by 0.01 e in the median, and by about 0.3 e at most, in perchlorates, where our DFT code's match a calculation with all the electrons."}, "notes": ["A Bader charge is not an oxidation state: in a salt it's usually smaller, and in an alloy it also counts how the atoms share the space.", "Our own script averages the atoms' charges, and gives any maximum of the density on a bond between two like atoms of a non-metal or metalloid to those atoms.", "The remaining notes are on the crystal's structure and ground state.", "r²SCAN can choose the wrong magnetic order, or give one to a crystal that really has none."], "caution": "The crystal's structure or ground state is in some doubt; see the notes after the results.", "values": {"mean_charges_e": {"Ag": 1.36, "Pd": 1.9, "F": -0.54}, "mean_basin_volumes_Å3": {"Ag": 14.9, "Pd": 10.4, "F": 13.5}}, "structure": {"cell": {"a": 4.974, "b": 5.038, "c": 10.03, "alpha": 77.06, "beta": 77.58, "gamma": 61.01}, "sites": [["Ag", "1a", 0, 0, 0], ["Ag", "1h", 0.5, 0.5, 0.5], ["Pd", "2i", 0.2019, 0.2854, 0.2497], ["F", "2i", 0.0767, 0.6718, 0.8687], ["F", "2i", 0.1378, 0.4373, 0.6328], ["F", "2i", 0.1578, 0.9506, 0.3626], ["F", "2i", 0.2608, 0.6264, 0.136], ["F", "2i", 0.4655, 0.979, 0.8659], ["F", "2i", 0.4896, 0.2316, 0.3672]], "relaxed_in": "r²SCAN", "starting_structure": "a measured one from the Crystallography Open Database"}, "ground_state": {"method": "r²SCAN", "program": "our DFT code", "energy_above_hull_meV_per_atom": 0, "magnetic_order": "ferromagnetic"}, "notes_on_the_results": {"notes": ["The remaining notes are on the crystal's structure and ground state.", "Without a U, the gap in r²SCAN of a compound with moments on an open d shell can be several times too narrow."]}, "run_times": {"this_property": ["Our DFT code, r²SCAN single point with Bader charges (16 atoms, 192 k-points, spin-polarised): 23 s on 16 vCPUs (AMD EPYC)."]}}